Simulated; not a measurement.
{"formula": "Ba5Sr4In4", "space_group": "Cm", "property": "magnetic moments under pressure", "method": {"name": "r²SCAN, from cells of slightly less and more volume with the shape and atoms relaxed, at 0 K", "program": "dft", "known_error": "In our tests of r²SCAN on three strongly magnetic metals, the net moment's fall with pressure was within 12% of the measured one in two of them, but three times too small in YFe₂, and in 29 crystals whose d ln m/d ln V was 1 or more, another meta-GGA found no magnetic order in half, and typically differed by a factor of two in the rest."}, "notes": ["The remaining notes are on the crystal's structure and ground state.", "The crystal's structure is within 0.1 Å of space group C2/m."], "caution": "Some of these results are doubtful; see the notes after them.", "values": {"log_moment_slope_with_log_volume": 2.2, "hydrostatic_bulk_modulus_GPa": 18.5}, "structure": {"cell": {"a": 19.017, "b": 5.812, "c": 13.841, "beta": 131.5}, "sites": [["Ba", "2a", 0, 0, 0], ["Ba", "2a", 0.0894, 0, 0.7739], ["Ba", "2a", 0.2971, 0, 0.3648], ["Ba", "2a", 0.3865, 0, 0.1396], ["Ba", "2a", 0.6921, 0, 0.0689], ["Sr", "2a", 0.0858, 0, 0.3658], ["Sr", "2a", 0.3021, 0, 0.775], ["Sr", "2a", 0.5676, 0, 0.5633], ["Sr", "2a", 0.8184, 0, 0.5751], ["In", "2a", 0.4573, 0, 0.7323], ["In", "2a", 0.6176, 0, 0.2507], ["In", "2a", 0.7685, 0, 0.8884], ["In", "2a", 0.9285, 0, 0.4047]], "relaxed_in": "r²SCAN", "starting_structure": "a calculated one from the Alexandria database"}, "ground_state": {"method": "r²SCAN", "program": "dft", "energy_above_hull_meV_per_atom": 19, "magnetic_order": "antiferromagnetic"}, "notes_on_the_results": {"notes": ["With 2% less and more volume (steps of 0.02 in ln V), and the shape and atoms relaxed, in the same magnetic order, the pressure changes by +0.38 and −0.36 GPa, which is a bulk modulus of 18.5 GPa. Each 1% of volume changes a by 0.34%, b by 0.23% and c by 0.40%, and the angles too.", "The integral of the spin density's size, which is 0.19 μB per atom, changes by −4.57% when squeezed and by +4.22% when stretched, so d ln m/d ln V is 2.20.", "Its elastic constants didn't settle whether the structure is mechanically stable, and these results are for it with its symmetry kept.", "The remaining notes are on the crystal's structure and ground state.", "The crystal's relaxation began in space group I4/m with 13 atoms in the primitive cell, and didn't keep that symmetry.", "Only some starts reach its moments, and DFT often gives such a metal moments that the real one lacks, so this one's may not be real.", "Against the structure on which the magnetic orders were first compared, the lowest one's relaxation strains the crystal by up to 4.7% and shifts atoms by up to 0.25 Å."]}, "run_times": {"this_property": ["r²SCAN relaxation in a fixed cell, 11 runs (26 atoms, 96 k-points, spin-polarised): from 27 min (5 steps) to 1.8 h (6 steps) on 16 vCPUs, summing to 9.1 h.", "r²SCAN relaxation in a fixed cell, 11 runs (26 atoms, 96 k-points, spin-polarised): from 32 min (2 steps) to 95 min (5 steps) on 32 vCPUs, summing to 9.8 h.", "r²SCAN relaxation in a fixed cell, with its SCF unconverged, 10 runs (26 atoms, 96 k-points, spin-polarised): 16 to 31 min each on 16 vCPUs, summing to 3.7 h.", "Together these used 519 vCPU-hours."]}}